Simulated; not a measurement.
{"formula": "Ga2AsP", "space_group": "I-42d", "property": "Seebeck coefficient against doping and temperature", "of": {"carriers": "electrons"}, "method": {"name": "Boltzmann equation at a constant relaxation time, on r²SCAN's bands with spin–orbit coupling", "program": "The DFT code and BoltzTraP2 26.3.1"}, "notes": ["BoltzTraP2 interpolated the bands from 435 k-points that symmetry leaves distinct, and misses further points near the edges by about 2 meV.", "Each mass is that of one parabolic band with as many electrons and the same conductivity or Seebeck coefficient.", "The values without an axis are for grains of all orientations side by side.", "While one sign of carrier conducts, the coefficient depends on how the relaxation time changes with energy, and not on its length. The second set of values has scattering in proportion to the density of states, which in doped crystals missed measurements by more, nearly always falling short, and sometimes had the wrong sign.", "The highest power factor is sought among the dopings of 10¹⁷ to 10²¹ per cm³ that give the coefficient the carriers' own sign, and leave the Fermi level within 0.5 eV of the gap.", "Doping only moves the Fermi level in the static crystal's bands, which is crude at 10²¹ per cm³. Phonon drag and polarons are left out, and whether the crystal can be so doped or so heated isn't calculated.", "The remaining notes are on the crystal's structure and ground state.", "The gap in r²SCAN is typically 20 to 30% too narrow, by our tests."], "caution": "Some of these results are doubtful; see the notes after them.", "values": {"net_doping_per_cm3": [1e+18, 1e+19, 1e+20, 1e+21], "seebeck_coefficient_microvolt_per_K": {"300 K": [-475, -286, -138, -47], "600 K": [-609, -413, -230, -91], "900 K": [-680, -482, -290, -128]}, "seebeck_coefficient_with_scattering_by_density_of_states_microvolt_per_K": {"300 K": [-296, -139, -47, -24], "600 K": [-468, -277, -124, -47], "900 K": [-562, -366, -188, -71]}, "seebeck_coefficient_by_axis_microvolt_per_K": {"a": {"300 K": [-476, -287, -139, -48], "600 K": [-611, -414, -232, -92], "900 K": [-682, -484, -292, -130]}, "c": {"300 K": [-473, -284, -136, -45], "600 K": [-606, -409, -227, -88], "900 K": [-675, -478, -286, -124]}}, "conductivity_over_relaxation_time_1e18_per_ohm_m_s": {"300 K": [0.15, 1.5, 13, 93], "600 K": [0.12, 1.2, 11, 91], "900 K": [0.11, 1.1, 10, 87]}, "conductivity_over_relaxation_time_by_axis_1e18_per_ohm_m_s": {"a": {"300 K": [0.16, 1.5, 13, 97], "600 K": [0.13, 1.2, 12, 94], "900 K": [0.11, 1.1, 11, 91]}, "c": {"300 K": [0.15, 1.5, 13, 86], "600 K": [0.12, 1.2, 11, 83], "900 K": [0.1, 0.99, 9.6, 79]}}, "undoped_seebeck_coefficient_microvolt_per_K": {"900 K": -350}, "undoped_seebeck_coefficient_with_scattering_by_density_of_states_microvolt_per_K": {"900 K": -206}, "undoped_seebeck_coefficient_by_axis_microvolt_per_K": {"a": {"900 K": -369}, "c": {"900 K": -309}}, "undoped_conductivity_over_relaxation_time_1e18_per_ohm_m_s": {"900 K": 0.00068}, "undoped_conductivity_over_relaxation_time_by_axis_1e18_per_ohm_m_s": {"a": {"900 K": 0.00069}, "c": {"900 K": 0.00066}}, "undoped_carriers_of_each_sign_per_cm3": {"900 K": 4200000000000000.0}, "fermi_level_above_the_conduction_band_bottom_eV": {"300 K": [-0.05, 0.01, 0.1, 0.27], "600 K": [-0.2, -0.08, 0.05, 0.26], "900 K": [-0.38, -0.2, -0.01, 0.24]}, "conductivity_mass_in_electron_masses": {"300 K": [0.18, 0.19, 0.21, 0.3], "600 K": [0.23, 0.23, 0.25, 0.31], "900 K": [0.27, 0.27, 0.28, 0.32]}, "seebeck_mass_in_electron_masses": {"300 K": [0.87, 0.91, 1.2, 1.6], "600 K": [1.2, 1.2, 1.3, 1.6], "900 K": [1.4, 1.4, 1.5, 1.6]}, "highest_power_factor_over_relaxation_time_1e10_W_per_m_K2_s": {"300 K": 28, "600 K": 80, "900 K": 140}, "doping_at_that_power_factor_per_cm3": {"300 K": 2e+20, "600 K": 5e+20, "900 K": 9e+20}, "seebeck_coefficient_at_that_power_factor_microvolt_per_K": {"300 K": -102, "600 K": -129, "900 K": -133}, "gap_of_these_bands_eV": 1.59}, "structure": {"cell": {"a": 5.558, "c": 11.104}, "sites": [["Ga", "8d", 0.2621, 0.25, 0.125], ["As", "4a", 0, 0, 0], ["P", "4b", 0, 0, 0.5]], "relaxed_in": "r²SCAN", "starting_structure": "a calculated one from the Alexandria database"}, "ground_state": {"method": "r²SCAN", "program": "dft", "energy_above_hull_meV_per_atom": 3, "magnetic_order": "none"}, "notes_on_the_results": {"notes": ["The bands have a gap of 1.59 eV, against a gap of 1.65 eV without spin–orbit coupling.", "Within 0.3 eV of their bottom, the conduction bands have minima at Γ (one valley), at the zone-boundary point k = (0.5, 0.5, 0) (2 valleys, shared by 2 bands, 0.03 eV higher), at a point near k = (0, 0, 0.31) (2 valleys, 0.09 eV higher) and at a point near k = (0.14, 0, 1) (4 valleys, 0.11 eV higher). Here k is in the reciprocal axes of the conventional cell. Valleys with a barrier of under 15 meV between them count as one.", "The undoped values hang on the gap, and the coefficient above all on the assumption that electrons and holes have the same relaxation time. At 900 K they hold only for a perfect crystal, since a real one's defects can outnumber so few carriers. At 300 and 600 K the gap is too wide for the sums to give them.", "The remaining notes are on the crystal's structure and ground state.", "An estimate puts this formula's other structure higher. It rests on a stored DFT result in the DFT code's r²SCAN+rVV10, shifted by a fit to the scale of the DFT code's r²SCAN. Only the shift depends on a structure that a learned potential relaxed."], "on_the_method": {"known_error": "In our only tests with gaps over 1 eV in r²SCAN, on three oxides and TiCoSb, whose gaps reach 2.2 eV, it fell short of all 14 measured coefficients, typically by a third."}}, "run_times": {"this_property": ["r²SCAN+SOC single point with band energies, 4 runs (8 atoms, 75 k-points): from 10 s (bands at 30 k-points) to 54 s (bands at 210 k-points) on 16 vCPUs (AMD EPYC), summing to 1.9 min.", "BoltzTraP2, band interpolation and Boltzmann transport (8 atoms, 18 bands, 435 irreducible k-points): 22 s on 4 vCPUs (AMD EPYC).", "BoltzTraP2, band interpolation and search for valleys (8 atoms, 18 bands, 435 irreducible k-points): 23 s on 4 vCPUs (AMD EPYC).", "Together these used 33 vCPU-minutes."]}}